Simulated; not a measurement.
{"formula": "Cs2KAg3As2", "space_group": "R-3m", "property": "Bader charges", "method": {"name": "r²SCAN+rVV10, with Bader's analysis of the density", "program": "our DFT code", "known_error": "In our tests on over 100 crystals, our DFT code's and VASP's mean charges of an element differed by 0.01 e in the median, and by about 0.3 e at most, in perchlorates, where our DFT code's match a calculation with all the electrons."}, "notes": ["A Bader charge is not an oxidation state: in a salt it's usually smaller, and in an alloy it also counts how the atoms share the space.", "Our own script averages the atoms' charges, and gives any maximum of the density on a bond between two like atoms of a non-metal or metalloid to those atoms.", "The remaining notes are on the crystal's structure and ground state.", "The gap in r²SCAN+rVV10 is typically 20 to 30% too narrow, by our tests."], "structure": {"cell": {"a": 6.313, "c": 21.737}, "sites": [["Cs", "6c", 0, 0, 0.4095], ["K", "3a", 0, 0, 0], ["Ag", "9d", 0.5, 0, 0.5], ["As", "6c", 0, 0, 0.2481]], "relaxed_in": "r²SCAN+rVV10", "starting_structure": "a calculated one, made by putting other elements into a structure from the Materials Project or the Crystallography Open Database and relaxing it with the learned potential PET-OMat"}, "values": {"mean_charges_e": {"Cs": 0.69, "K": 0.82, "Ag": -0.13, "As": -0.9}, "mean_basin_volumes_Å3": {"Cs": 36.3, "K": 25.9, "Ag": 26.5, "As": 36.0}}, "ground_state": {"method": "r²SCAN+rVV10", "program": "our DFT code", "energy_above_hull_meV_per_atom": 64, "magnetic_order": "none"}, "run_times": {"this_property": ["Our DFT code, r²SCAN+rVV10 single point with Bader charges (8 atoms, 196 k-points): 30 s on 4 vCPUs (Intel Xeon)."]}}